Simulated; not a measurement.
{"formula": "BaLaCuSe3", "space_group": "Pnma", "property": "infrared spectrum", "method": {"name": "r²SCAN+rVV10, from the harmonic vibrations at Γ and the Born charges, with the response to a field in r²SCAN", "program": "dft", "known_error": "In our tests of r²SCAN on 200 measured infrared and Raman lines of 41 crystals, half of the frequencies were within 1.6% and nine in ten within 7%, soft ones worst, but no intensity was compared with a measurement."}, "notes": ["By symmetry, the optical modes are 12Ag + 6B1g + 12B2g + 6B3g, seen in Raman spectra alone; 11B1u + 5B2u + 11B3u, seen in infrared spectra alone; and 6Au, seen in neither.", "Only a few kinds of bond are examined in naming a mode's motion, so it may also stretch others.", "The lines are at their harmonic, transverse frequencies. Stability away from Γ wasn't calculated. Intensities are areas, averaged over directions and for a mole of the formula as it's written. A relative one has the largest as 100, and is null where symmetry forbids the line. Brackets give the direction of the field that is absorbed. Only the main shares of the kinetic energy are given.", "The remaining notes are on the crystal's structure and ground state.", "r²SCAN+rVV10 puts Cu's and Ag's filled d levels too high, so such a compound's gap is typically 0.6 to 1.1 eV too narrow, and can close."], "structure": {"cell": {"a": 11.218, "b": 4.275, "c": 13.792}, "sites": [["Ba", "4c", 0.2188, 0.25, 0.005], ["La", "4c", 0.4873, 0.25, 0.7655], ["Cu", "4c", 0.2623, 0.25, 0.2831], ["Se", "4c", 0.0965, 0.25, 0.399], ["Se", "4c", 0.2435, 0.25, 0.6821], ["Se", "4c", 0.4467, 0.25, 0.3795]], "relaxed_in": "r²SCAN+rVV10", "starting_structure": "a calculated one from the Materials Project"}, "values": {"infrared_active_lines": 27, "strongest_line_cm-1": 143, "its_intensity_km_per_mol": 286, "total_intensity_km_per_mol": 1208, "highest_polar_longitudinal_frequency_cm-1": 216, "lines": [{"frequency_cm-1": 28, "symmetry": "Ag", "relative_intensity": null, "raman_active": true, "kinetic_energy": "Ba 41%, Se 30%, La 27%"}, {"frequency_cm-1": 36, "symmetry": "Ag", "relative_intensity": null, "raman_active": true, "kinetic_energy": "La 44%, Se 43%"}, {"frequency_cm-1": 46, "symmetry": "B1g", "relative_intensity": null, "raman_active": true, "kinetic_energy": "La 42%, Se 38%"}, {"frequency_cm-1": 49, "symmetry": "B3u (∥ a)", "relative_intensity": 1, "raman_active": false, "kinetic_energy": "La 36%, Se 35%, Ba 25%"}, {"frequency_cm-1": 52, "symmetry": "B3g", "relative_intensity": null, "raman_active": true, "kinetic_energy": "Cu 32%, Se 28%, Ba 26%"}, {"frequency_cm-1": 57, "symmetry": "Au", "relative_intensity": null, "raman_active": false, "kinetic_energy": "La 51%, Se 35%"}, {"frequency_cm-1": 57, "symmetry": "B2g", "relative_intensity": null, "raman_active": true, "kinetic_energy": "Ba 54%, Se 28%"}, {"frequency_cm-1": 60, "symmetry": "B1u (∥ c)", "relative_intensity": 0, "raman_active": false, "kinetic_energy": "Ba 68%, Se 23%"}, {"frequency_cm-1": 61, "symmetry": "B1g", "relative_intensity": null, "raman_active": true, "kinetic_energy": "Cu 45%, Ba 31%, Se 22%"}, {"frequency_cm-1": 62, "symmetry": "B3g", "relative_intensity": null, "raman_active": true, "kinetic_energy": "La 50%, Se 33%"}, {"frequency_cm-1": 62, "symmetry": "Ag", "relative_intensity": null, "raman_active": true, "kinetic_energy": "Se 35%, Ba 32%, Cu 31%"}, {"frequency_cm-1": 63, "symmetry": "B2g", "relative_intensity": null, "raman_active": true, "kinetic_energy": "Se 44%, La 32%, Cu 19%"}, {"frequency_cm-1": 64, "symmetry": "Au", "relative_intensity": null, "raman_active": false, "kinetic_energy": "Cu 43%, Se 25%, Ba 22%"}, {"frequency_cm-1": 68, "symmetry": "B3u (∥ a)", "relative_intensity": 0, "raman_active": false, "kinetic_energy": "Se 51%, Cu 38%"}, {"frequency_cm-1": 69, "symmetry": "B2u (∥ b)", "relative_intensity": 0, "raman_active": false, "kinetic_energy": "Cu 68%, La 17%"}, {"frequency_cm-1": 70, "symmetry": "B2g", "relative_intensity": null, "raman_active": true, "kinetic_energy": "Ba 57%, Se 28%"}, {"frequency_cm-1": 71, "symmetry": "Au", "relative_intensity": null, "raman_active": false, "kinetic_energy": "Ba 64%, Cu 28%"}, {"frequency_cm-1": 76, "symmetry": "B1u (∥ c)", "relative_intensity": 4, "raman_active": false, "kinetic_energy": "Se 37%, Cu 34%, Ba 26%"}, {"frequency_cm-1": 79, "symmetry": "B3g", "relative_intensity": null, "raman_active": true, "kinetic_energy": "Ba 52%, Cu 44%"}, {"frequency_cm-1": 80, "symmetry": "B1g", "relative_intensity": null, "raman_active": true, "kinetic_energy": "Ba 50%, Cu 28%, La 19%"}, {"frequency_cm-1": 86, "symmetry": "B2u (∥ b)", "relative_intensity": 0, "raman_active": false, "kinetic_energy": "Ba 66%, La 25%"}, {"frequency_cm-1": 88, "symmetry": "B2g", "relative_intensity": null, "raman_active": true, "kinetic_energy": "Cu 41%, Ba 29%, Se 27%"}, {"frequency_cm-1": 88, "symmetry": "B3u (∥ a)", "relative_intensity": 22, "raman_active": false, "kinetic_energy": "Se 36%, Cu 32%, La 17%"}, {"frequency_cm-1": 89, "symmetry": "Ag", "relative_intensity": null, "raman_active": true, "kinetic_energy": "Cu 35%, Se 32%, La 24%"}, {"frequency_cm-1": 89, "symmetry": "B1u (∥ c)", "relative_intensity": 9, "raman_active": false, "kinetic_energy": "Cu 47%, Se 33%"}, {"frequency_cm-1": 91, "symmetry": "Ag", "relative_intensity": null, "raman_active": true, "kinetic_energy": "Ba 60%, Se 20%, Cu 19%"}, {"frequency_cm-1": 93, "symmetry": "B3u (∥ a)", "relative_intensity": 0, "raman_active": false, "kinetic_energy": "Ba 54%, Se 22%, La 20%"}, {"frequency_cm-1": 96, "symmetry": "B2g", "relative_intensity": null, "raman_active": true, "kinetic_energy": "Cu 47%, La 23%, Se 15%"}, {"frequency_cm-1": 97, "symmetry": "B3u (∥ a)", "relative_intensity": 4, "raman_active": false, "kinetic_energy": "Ba 55%, Se 22%"}, {"frequency_cm-1": 106, "symmetry": "B1u (∥ c)", "relative_intensity": 33, "raman_active": false, "kinetic_energy": "Ba 64%, Se 19%, La 16%"}, {"frequency_cm-1": 108, "symmetry": "Ag", "relative_intensity": null, "raman_active": true, "kinetic_energy": "Ba 49%, Se 30%, La 17%"}, {"frequency_cm-1": 121, "symmetry": "B1u (∥ c)", "relative_intensity": 0, "raman_active": false, "kinetic_energy": "La 57%, Se 28%"}, {"frequency_cm-1": 123, "symmetry": "Au", "relative_intensity": null, "raman_active": false, "kinetic_energy": "Se 86%", "motion": "stretches Cu–Se"}, {"frequency_cm-1": 127, "symmetry": "B2u (∥ b)", "relative_intensity": 34, "raman_active": false, "kinetic_energy": "Se 90%"}, {"frequency_cm-1": 128, "symmetry": "B3g", "relative_intensity": null, "raman_active": true, "kinetic_energy": "Se 74%", "motion": "stretches Cu–Se"}, {"frequency_cm-1": 128, "symmetry": "B1g", "relative_intensity": null, "raman_active": true, "kinetic_energy": "Se 83%"}, {"frequency_cm-1": 131, "symmetry": "B2u (∥ b)", "relative_intensity": 19, "raman_active": false, "kinetic_energy": "Se 84%", "motion": "stretches Cu–Se"}, {"frequency_cm-1": 132, "symmetry": "B1g", "relative_intensity": null, "raman_active": true, "kinetic_energy": "Se 82%", "motion": "stretches Cu–Se"}, {"frequency_cm-1": 133, "symmetry": "B3g", "relative_intensity": null, "raman_active": true, "kinetic_energy": "Se 84%"}, {"frequency_cm-1": 135, "symmetry": "Au", "relative_intensity": null, "raman_active": false, "kinetic_energy": "Se 68%, La 24%"}, {"frequency_cm-1": 135, "symmetry": "B2g", "relative_intensity": null, "raman_active": true, "kinetic_energy": "Se 36%, La 28%, Ba 28%"}, {"frequency_cm-1": 143, "symmetry": "B3g", "relative_intensity": null, "raman_active": true, "kinetic_energy": "Se 77%, La 21%"}, {"frequency_cm-1": 143, "symmetry": "B1u (∥ c)", "relative_intensity": 0, "raman_active": false, "kinetic_energy": "Se 92%"}, {"frequency_cm-1": 143, "symmetry": "B2u (∥ b)", "relative_intensity": 100, "raman_active": false, "kinetic_energy": "Se 68%, La 29%"}, {"frequency_cm-1": 144, "symmetry": "Au", "relative_intensity": null, "raman_active": false, "kinetic_energy": "Se 79%"}, {"frequency_cm-1": 144, "symmetry": "B2g", "relative_intensity": null, "raman_active": true, "kinetic_energy": "Se 90%"}, {"frequency_cm-1": 145, "symmetry": "B1g", "relative_intensity": null, "raman_active": true, "kinetic_energy": "Se 71%, La 22%"}, {"frequency_cm-1": 145, "symmetry": "Ag", "relative_intensity": null, "raman_active": true, "kinetic_energy": "Se 72%, Cu 22%", "motion": "stretches Cu–Se"}, {"frequency_cm-1": 147, "symmetry": "B3u (∥ a)", "relative_intensity": 44, "raman_active": false, "kinetic_energy": "Se 51%, La 30%, Cu 17%"}, {"frequency_cm-1": 150, "symmetry": "Ag", "relative_intensity": null, "raman_active": true, "kinetic_energy": "Se 47%, La 31%, Cu 22%"}, {"frequency_cm-1": 153, "symmetry": "B3u (∥ a)", "relative_intensity": 21, "raman_active": false, "kinetic_energy": "Se 59%, Cu 31%", "motion": "stretches Cu–Se"}, {"frequency_cm-1": 154, "symmetry": "B1u (∥ c)", "relative_intensity": 20, "raman_active": false, "kinetic_energy": "Se 81%, La 16%"}, {"frequency_cm-1": 155, "symmetry": "B2g", "relative_intensity": null, "raman_active": true, "kinetic_energy": "Se 74%, La 26%"}, {"frequency_cm-1": 159, "symmetry": "Ag", "relative_intensity": null, "raman_active": true, "kinetic_energy": "Se 89%"}, {"frequency_cm-1": 161, "symmetry": "B3u (∥ a)", "relative_intensity": 0, "raman_active": false, "kinetic_energy": "Se 81%, Cu 17%", "motion": "stretches Cu–Se"}, {"frequency_cm-1": 165, "symmetry": "B1u (∥ c)", "relative_intensity": 3, "raman_active": false, "kinetic_energy": "Cu 48%, Se 47%", "motion": "stretches Cu–Se"}, {"frequency_cm-1": 171, "symmetry": "B3u (∥ a)", "relative_intensity": 26, "raman_active": false, "kinetic_energy": "Se 58%, Cu 22%, La 17%", "motion": "stretches Cu–Se"}, {"frequency_cm-1": 172, "symmetry": "B2g", "relative_intensity": null, "raman_active": true, "kinetic_energy": "Se 49%, La 28%, Cu 20%", "motion": "stretches Cu–Se"}, {"frequency_cm-1": 172, "symmetry": "B1u (∥ c)", "relative_intensity": 32, "raman_active": false, "kinetic_energy": "Se 49%, Cu 27%, La 22%", "motion": "stretches Cu–Se"}, {"frequency_cm-1": 172, "symmetry": "Ag", "relative_intensity": null, "raman_active": true, "kinetic_energy": "Se 82%, Cu 15%", "motion": "stretches Cu–Se"}, {"frequency_cm-1": 175, "symmetry": "B2g", "relative_intensity": null, "raman_active": true, "kinetic_energy": "Se 56%, Cu 36%", "motion": "stretches Cu–Se"}, {"frequency_cm-1": 176, "symmetry": "Ag", "relative_intensity": null, "raman_active": true, "kinetic_energy": "Se 64%, La 28%"}, {"frequency_cm-1": 178, "symmetry": "B3u (∥ a)", "relative_intensity": 5, "raman_active": false, "kinetic_energy": "Se 77%"}, {"frequency_cm-1": 180, "symmetry": "B3u (∥ a)", "relative_intensity": 38, "raman_active": false, "kinetic_energy": "Se 69%, La 21%"}, {"frequency_cm-1": 184, "symmetry": "B1u (∥ c)", "relative_intensity": 0, "raman_active": false, "kinetic_energy": "Se 98%"}, {"frequency_cm-1": 186, "symmetry": "B2g", "relative_intensity": null, "raman_active": true, "kinetic_energy": "Se 97%"}, {"frequency_cm-1": 187, "symmetry": "B1u (∥ c)", "relative_intensity": 6, "raman_active": false, "kinetic_energy": "Se 52%, La 41%"}, {"frequency_cm-1": 187, "symmetry": "Ag", "relative_intensity": null, "raman_active": true, "kinetic_energy": "Se 56%, Cu 22%, La 21%", "motion": "stretches Cu–Se"}, {"frequency_cm-1": 196, "symmetry": "B2g", "relative_intensity": null, "raman_active": true, "kinetic_energy": "Se 56%, La 32%"}]}, "ground_state": {"method": "r²SCAN+rVV10", "program": "dft", "energy_above_hull_meV_per_atom": 0, "magnetic_order": "none"}, "notes_on_the_results": {"notes": ["The Born charges, as means over directions and each element's atoms, are 2.87 for Ba, 3.89 for La, 0.49 for Cu and −2.42 for Se. A line's dipole needn't follow from the mean Born charges, since their principal values run from 2.43 to 4.92 for La and from −3.15 to −1.62 for Se.", "The remaining notes are on the crystal's structure and ground state.", "An estimate puts this formula's other structure higher. It rests on a stored DFT result in the DFT code's r²SCAN, shifted by a fit to the scale of the DFT code's r²SCAN+rVV10. Only the shift depends on a structure that a learned potential relaxed."]}, "run_times": {"this_property": ["r²SCAN+rVV10 finite-difference Γ-point phonons with their ground state (24 atoms, 40 k-points): 9.0 min on 16 vCPUs (AMD EPYC).", "r²SCAN DFPT permittivity and Born charges with their ground state (24 atoms, 40 k-points, further k-points of its own for the field's response): 3.4 min on 16 vCPUs (AMD EPYC).", "Together these used 3.3 vCPU-hours."]}}